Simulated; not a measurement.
{"formula": "BeGeAs2", "space_group": "I-42d", "property": "phonon spectrum", "method": {"name": "harmonic phonons by finite displacements in r²SCAN", "program": "The DFT code for the forces and phonopy 4.13 for the dynamical matrices, with our own scripts for the force constants, their interpolation and the sums", "known_error": "In our tests of r²SCAN on insulators without moments, the highest optical frequency at Γ, without any longitudinal shift, was typically 1.3% from the measured one (91 crystals) and the entropy at 298 K 1.2% (62), with nine in ten within about 6 and 4%, but one soft polar mode was 30% too low. Those tests had phonopy's usual interpolation, and not this one, which hasn't been tested against measurement. It's least sure for the softest sound waves, which it can make too stiff or too soft, and so for the displacements, above all in layers, chains or molecules."}, "notes": ["The force constants are from frozen waves at 4 distinct wavevectors, on a superlattice that is at least 10 Å across.", "The LO–TO splitting is from Born charges and ε∞ found by perturbation theory with r²SCAN.", "The optical frequencies at Γ are without the shift of the longitudinal modes.", "The sums over the modes are given whether or not the crystal survives to each temperature, and leave out anharmonicity and thermal expansion.", "An instability between the calculated wavevectors could be missed, as could a weak one to a uniform strain.", "The Debye temperature is that of a Debye spectrum with the same mean frequency, and can lie far from the usual one, which rests on the sound waves.", "Wavevectors q are in the reciprocal axes of the conventional cell."], "structure": {"cell": {"a": 5.4, "c": 10.849}, "sites": [["Be", "4a", 0, 0, 0], ["Ge", "4b", 0, 0, 0.5], ["As", "8d", 0.2217, 0.25, 0.125]], "relaxed_in": "r²SCAN", "starting_structure": "a calculated one from the Materials Project"}, "values": {"has_imaginary_modes": false, "highest_frequency_cm-1": 546, "optical_frequencies_at_gamma_cm-1": [106, 106, 146, 149, 149, 149, 198, 200, 228, 264, 264, 268, 274, 276, 276, 480, 480, 516, 516, 537, 542], "highest_longitudinal_frequency_at_gamma_cm-1": 546, "frequencies_at_zone_boundary_cm-1": {"q = (1/2, 1/2, 0)": [78, 78, 80, 80, 102, 102, 141, 141, 182, 182, 224, 224, 270, 270, 275, 275, 277, 277, 498, 498, 508, 508, 542, 542], "q = (0, 0, 1)": [83, 83, 89, 89, 112, 112, 123, 123, 157, 157, 229, 229, 269, 269, 272, 272, 283, 283, 487, 487, 521, 521, 544, 544], "q = (1/2, 0, 1/2)": [84, 96, 108, 110, 114, 123, 153, 154, 155, 174, 195, 200, 255, 264, 272, 276, 280, 286, 487, 498, 504, 514, 515, 521]}, "dispersion_cm-1": {"(ζ, 0, 0)": {"ζ = 0": [0, 0, 0, 106, 106, 146, 149, 149, 151, 198, 200, 228, 264, 264, 268, 274, 276, 280, 480, 482, 516, 523, 537, 542], "ζ = 1/4*": [52, 54, 75, 112, 119, 124, 134, 159, 159, 196, 198, 215, 260, 264, 269, 270, 282, 282, 483, 487, 512, 520, 528, 529], "ζ = 1/2*": [87, 90, 98, 104, 127, 139, 140, 151, 156, 182, 188, 200, 257, 264, 273, 276, 280, 285, 487, 498, 503, 513, 519, 520], "ζ = 3/4*": [89, 93, 93, 105, 109, 125, 125, 134, 163, 164, 210, 216, 265, 268, 272, 274, 282, 285, 488, 493, 513, 518, 531, 532], "ζ = 1": [83, 83, 89, 89, 112, 112, 123, 123, 157, 157, 229, 229, 269, 269, 272, 272, 283, 283, 487, 487, 521, 521, 544, 544]}, "(ζ, ζ, 0)": {"ζ = 0": [0, 0, 0, 106, 106, 146, 149, 149, 151, 198, 200, 228, 264, 264, 268, 274, 276, 280, 480, 482, 516, 523, 537, 542], "ζ = 1/8*": [32, 39, 59, 106, 118, 130, 135, 157, 158, 199, 200, 221, 263, 264, 268, 271, 276, 284, 482, 484, 515, 520, 532, 536], "ζ = 1/4*": [59, 74, 98, 105, 108, 123, 124, 147, 162, 203, 209, 210, 260, 265, 271, 272, 278, 286, 486, 491, 513, 514, 528, 529], "ζ = 3/8*": [76, 84, 94, 95, 99, 107, 119, 160, 160, 194, 218, 220, 263, 269, 274, 275, 278, 281, 492, 500, 507, 512, 535, 537], "ζ = 1/2": [78, 78, 80, 80, 102, 102, 141, 141, 182, 182, 224, 224, 270, 270, 275, 275, 277, 277, 498, 498, 508, 508, 542, 542]}, "(0, 0, ζ)": {"ζ = 0": [0, 0, 0, 106, 106, 146, 149, 149, 153, 198, 200, 228, 264, 264, 268, 276, 276, 277, 480, 480, 516, 516, 542, 546], "ζ = 1/4*": [27, 27, 41, 105, 105, 140, 145, 145, 147, 203, 206, 223, 265, 265, 269, 276, 277, 277, 482, 482, 516, 516, 542, 545], "ζ = 1/2*": [52, 52, 79, 102, 102, 128, 135, 136, 136, 205, 216, 217, 267, 267, 271, 275, 280, 280, 485, 485, 518, 518, 541, 545], "ζ = 3/4*": [72, 72, 95, 95, 107, 118, 127, 127, 134, 184, 224, 226, 268, 268, 272, 273, 282, 282, 487, 487, 520, 520, 542, 544], "ζ = 1": [83, 83, 89, 89, 112, 112, 123, 123, 157, 157, 229, 229, 269, 269, 272, 272, 283, 283, 487, 487, 521, 521, 544, 544]}}, "density_of_states": {"bin_width_cm-1": 40, "percent_of_modes": [0, 4, 18, 13, 7, 8, 19, 6, 0, 0, 0, 0, 17, 8]}, "mean_frequency_cm-1": 264, "mean_frequency_by_element_cm-1": {"Be": 487, "Ge": 200, "As": 184}, "debye_temperature_of_the_mean_frequency_K": 506, "widest_gap_cm-1": 194, "branch_groups": [{"branches": 12, "range_cm-1": [0, 229], "kinetic_energy_percent": {"As": 75, "Ge": 22}}, {"branches": 6, "range_cm-1": [255, 286], "kinetic_energy_percent": {"Ge": 55, "As": 45}}, {"branches": 6, "range_cm-1": [480, 546], "kinetic_energy_percent": {"Be": 94}}], "zero_point_energy_meV_per_atom": 49.1, "vibrational_free_energy_meV_per_atom": {"50 K": 49, "100 K": 46, "200 K": 33, "298 K": 11, "600 K": -97, "1000 K": -298}, "vibrational_entropy_J_per_K_mol_atoms": {"50 K": 2.1, "100 K": 7.5, "200 K": 17.8, "298 K": 25.8, "600 K": 41.7, "1000 K": 54.1}, "isochoric_heat_capacity_J_per_K_mol_atoms": {"50 K": 4.7, "100 K": 11.3, "200 K": 18.3, "298 K": 21.2, "600 K": 23.9, "1000 K": 24.5}, "isochoric_specific_heat_at_298_K_J_per_g_K": 0.367, "mean_on_site_force_constant_N_per_m": {"Be": 131, "Ge": 202, "As": 185}, "rms_displacement_along_one_axis_at_298_K_Å": {"Be": 0.091, "Ge": 0.078, "As": 0.077}, "rms_displacement_along_one_axis_at_0_K_Å": {"Be": 0.066, "Ge": 0.039, "As": 0.039}, "rms_displacement_by_axis_at_298_K_Å": {"Be": {"c": 0.091, "perpendicular to c": 0.092}, "Ge": {"c": 0.077, "perpendicular to c": 0.078}, "As": {"c": 0.077, "perpendicular to c": 0.077}}}, "ground_state": {"method": "r²SCAN", "program": "dft", "energy_above_hull_meV_per_atom": 0, "magnetic_order": "none"}, "notes_on_the_results": {"notes": ["For the interpolation, each force constant, apart from the dipoles' part, which is summed by Ewald's method, is shared among its pair's periodic images, with weights that fall as the seventh power of their distance, and the shares are then adjusted to meet Born and Huang's conditions of rotational invariance and zero stress. That leaves the modes at the superlattice's own wavevectors as they were calculated.", "The zone's boundary is listed only where a wave doubles the cell. The softest mode there has 58% of its kinetic energy on As and 40% on Ge. Ge moves furthest.", "The dispersion's lines are in the reciprocal axes of the conventional cell, and run from Γ up to the wave that doubles the primitive cell. A point with * is interpolated, which is least sure for the lowest branches, and can make a real mode imaginary, or an imaginary one real. At ζ = 0 the longitudinal modes have their shift for that direction.", "The remaining notes are on the crystal's structure and ground state.", "At its size, the gap in r²SCAN is typically 20 to 40% too narrow, by our tests, and can be under half the real one."]}, "run_times": {"this_property": ["r²SCAN single point (8 atoms, 8×8×8 k-mesh): 26 s on 4 vCPUs (AMD EPYC).", "r²SCAN single point, 31 runs: from 14 s (8 atoms, 8×8×8 k-mesh) to 63 s (16 atoms, 256 k-points) on 16 vCPUs (AMD EPYC), summing to 17 min.", "r²SCAN DFPT permittivity and Born charges with their ground state (8 atoms, 147 k-points, 8×8×8 k-mesh for the density and further k-points of its own for the field's response): 44 s on 16 vCPUs (AMD EPYC).", "phonopy, phonon spectrum and thermal properties from given force constants (8 atoms): 2 s on 4 vCPUs (Intel Xeon).", "phonopy, phonon spectrum and thermal properties from given force constants (8 atoms): 11 s on 1 vCPU (Intel Xeon).", "phonopy, phonon density of states from given force constants (8 atoms): 4 s on 1 vCPU (Intel Xeon).", "phonopy, phonon dispersion from given force constants (8 atoms): 1 s on 1 vCPU (Intel Xeon).", "Together these used 4.8 vCPU-hours."]}}